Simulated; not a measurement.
{"formula": "LaP7", "space_group": "P2_1/c", "property": "orbital make-up of the electronic states", "method": {"name": "r²SCAN, with Löwdin's projections of the states", "program": "our DFT code", "known_error": "In our tests on 61 crystals, our DFT code and VASP agreed within 0.05 eV on a centre and 1 point on a share nine times in ten, but another choice of orbitals often changes a share by 10 to 60% of itself, and typically moves a centre by 0.1 eV, or by 0.3 for an early metal's d and 0.7 for a metal's p."}, "notes": ["Our DFT code projects the states on free atoms' orbitals, made orthogonal by Löwdin's method, and our own script averages over energy, so counts and shares are approximate.", "A shell's centre is the mean energy of the middle 80% of its filled states, over all its element's atoms, and its marks are the means around their 10% and 90% points. Its count includes its share of the bonds, so a formally empty shell has one too.", "Energies are from the valence-band top, and states are counted down to −12 eV, or −17 for La 5d and P 3p. A shell may have gaps between its marks, so its centre is a mean and needn't be a level. Weight in a distant band can pull a mark far out, and the centre too.", "The shares of the highest filled and the lowest empty state are means over any states that are degenerate with them. Those within 0.3 eV can differ, since a flatter band nearby can outweigh that state.", "The rest of the states lies in shells that aren't named, such as most elements' outer s, or in no orbital, as between the atoms. Most metals' empty p shells aren't projected on, so their neighbours' counts and shares take in part of that weight.", "The d shell of La is wide enough to take in part of the neighbours' states, so its weight in the filled states can be too high.", "The f shell of La is empty in the free atom, so its count is mixed in from other states, and its weight in the filled states depends much on the projection.", "r²SCAN puts the empty f levels of La too low, so their share of the lowest empty states can be too high."], "structure": {"cell": {"a": 7.048, "b": 11.763, "c": 10.341, "beta": 129.55}, "sites": [["La", "4e", 0.1137, 0.1511, 0.2159], ["P", "4e", 0.1629, 0.0113, 0.509], ["P", "4e", 0.2684, 0.6002, 0.6803], ["P", "4e", 0.2875, 0.7196, 0.2494], ["P", "4e", 0.2967, 0.6613, 0.0494], ["P", "4e", 0.3146, 0.0353, 0.9094], ["P", "4e", 0.3163, 0.189, 0.0286], ["P", "4e", 0.362, 0.1136, 0.7375]], "relaxed_in": "r²SCAN", "starting_structure": "a calculated one from the Materials Project"}, "values": {"filled_shells": {"La 5d": {"electrons_per_atom": 1.9, "centre_eV": -2.53, "lower_mark_eV": -8.8, "upper_mark_eV": -0.6}, "La 4f": {"electrons_per_atom": 0.2, "centre_eV": -1.27, "lower_mark_eV": -4.5, "upper_mark_eV": -0.1}, "P 3p": {"electrons_per_atom": 3.4, "centre_eV": -3.74, "lower_mark_eV": -10.0, "upper_mark_eV": -0.8}}, "shares_within_0.3_eV_of_the_valence_band_top_percent": {"P 3p": 80, "La 5d": 7, "La 4f": 4, "the rest": 9}, "shares_within_0.3_eV_of_the_conduction_band_bottom_percent": {"P 3p": 57, "La 5d": 15, "La 4f": 7, "the rest": 22}, "shares_of_the_highest_filled_state_percent": {"P 3p": 82, "La 4f": 5, "La 5d": 4, "the rest": 8}, "shares_of_the_lowest_empty_state_percent": {"P 3p": 57, "La 5d": 18, "La 4f": 4, "the rest": 21}}, "ground_state": {"method": "r²SCAN", "program": "our DFT code", "energy_above_hull_meV_per_atom": 0, "magnetic_order": "none"}, "notes_on_the_results": {"notes": ["The remaining notes are on the crystal's structure and ground state.", "At its size, the gap in r²SCAN is typically 20 to 40% too narrow, by our tests, and can be under half the real one."]}, "run_times": {"this_property": ["Our DFT code, r²SCAN single point with density of states (32 atoms, 48 k-points, 280-point k-mesh for the density of states): 73 s on 16 vCPUs (AMD EPYC)."]}}